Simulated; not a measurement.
{"formula": "NiRh4Ge2", "space_group": "R-3m", "property": "optical response and colour of a metal", "method": {"name": "r²SCAN", "program": "dft", "known_error": "In our tests on 21 metals, its reflectance near 633 nm missed the measured one by 4 percentage points in the median, but by 19 to 28 in copper, TiN and AuAl₂, and in an earlier test by 38 in VN."}, "notes": ["The spectrum is that of independent particles, without local fields or spin–orbit coupling. The free electrons' damping isn't calculated, but taken as 0.1 eV. The transitions between bands are smeared by 0.1 eV, and their lifetimes, which would smooth peaks and dips, are left out.", "A reflectance is a flat surface's at normal incidence, and the colour is that of its mirror reflection in daylight. They and ε are means over polarisations. The film is free-standing and has that mean ε, and the sunlight is AM1.5G. The sphere is far smaller than the wavelength, and a value for a range is a mean over photon energy.", "These are the figures of the magnetic order that is given, and can change much with that order. The plasma energy and colour can be far off if the moments are false.", "The lowest plasmon is taken as the first energy at which ε₁ rises through zero with an ε₂ under 2, or under 5 if that zero is sharp. The strongest peak of energy loss can lie far higher. Over 8 eV ε₁ often grazes zero, so the plasmon can be many eV wide, and another zero could have counted. Its energy hasn't been tested against measurement.", "The remaining notes are on the crystal's structure and ground state.", "r²SCAN can give a metal moments that are too large, or that the real one lacks, and can choose the wrong order."], "structure": {"cell": {"a": 4.116, "c": 20.219}, "sites": [["Ni", "3a", 0, 0, 0], ["Rh", "6c", 0, 0, 0.1244], ["Rh", "6c", 0, 0, 0.3735], ["Ge", "6c", 0, 0, 0.2463]], "relaxed_in": "r²SCAN", "starting_structure": "a calculated one from the Alexandria database"}, "values": {"unscreened_plasma_energy_of_free_electrons_eV": 4.18, "least_unscreened_plasma_energy_over_polarisations_eV": 3.88, "polarisation_of_plasmon_and_onset": "across c", "lowest_plasmon_eV": 20.46, "interband_onset_eV": null, "reflectance_percent": {"450 nm": 54, "550 nm": 55, "633 nm": 57, "650 nm": 58}, "permittivity_at_633_nm": {"ε1": -2.0, "ε2": 22}, "interband_ε2": {"0.5 eV": 41, "0.75 eV": 52, "1 eV": 48, "1.25 eV": 35, "1.5 eV": 29, "2 eV": 21, "3 eV": 13, "5 eV": 7.5}, "plasmonic_quality_−ε1/ε2_at_633_nm": 0.09, "colour_CIELAB": {"L*": 79, "a*": 0, "b*": 2, "C*": 2}, "sunlight_absorbed_by_an_opaque_piece_percent": 40, "daylight_through_a_10_nm_film_percent": 22, "width_of_hyperbolic_range_eV": 0.0, "absorption_of_a_small_sphere_in_water_um2_per_um3": {"400 to 700 nm": 15, "700 to 1350 nm": 4.5}, "mean_interband_ε2_from_800_to_2500_nm": 42}, "ground_state": {"method": "r²SCAN", "program": "dft", "energy_above_hull_meV_per_atom": 5, "magnetic_order": "ferromagnetic"}, "notes_on_the_results": {"notes": ["The free electrons' plasma energy is 4.18 eV (4.3 across c and 3.9 along c). The plasmon is given for light polarised across c, where the crystal conducts best. That polarisation's ε₁ first rises through zero at 0.65 eV, but with an ε₂ of 46 that is too damped to count as a plasmon. The lowest zero that is sharp, or has little loss, is the plasmon at 20.46 eV.", "Up to 8 eV, the mean ε₂ of the transitions between bands has a local peak of 56 at 0.8 eV. For light polarised across c, the ε₂ of the transitions between bands is already over 1 at 0.3 eV, the lowest energy that is looked at, so no onset is given. A clear window, in which it stays under 1 just above the plasmon, is looked for only where the plasmon lies under 5 eV.", "The absorption of a small sphere of it in water has no strong, clear peak between 0.5 and 5 eV, but rises to 66 μm² per μm³ by 5 eV. The sphere's plasmon needs ε₁ near −3.5 and a small ε₂.", "From 1.06 eV to 1.29 eV, ε₁ is negative for one polarisation and positive for another, and that is the widest of several such stretches. But to count as hyperbolic it has to be larger in size than ε₂ in both, and no such range is 0.05 eV wide. Within that stretch it comes nearest at 1.20 eV, where ε is 1.7 + 37i across c and −14 + 36i along c."]}, "run_times": {"this_property": ["r²SCAN single point with independent-particle optics (7 atoms, 1,600 k-points, 116 bands, k·p interpolation between the k-points, spin-polarised): 99 s on 16 vCPUs (AMD EPYC)."]}}